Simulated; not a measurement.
{"formula": "Li3AmBr6", "space_group": "C2", "property": "orbital make-up of the electronic states", "method": {"name": "r²SCAN+rVV10, with Löwdin's projections of the states", "program": "our DFT code", "known_error": "In our tests on 61 crystals, our DFT code and VASP agreed within 0.05 eV on a centre and 1 point on a share nine times in ten, but another choice of orbitals often changes a share by 10 to 60% of itself, and typically moves a centre by 0.1 eV, or by 0.3 for an early metal's d and 0.7 for a metal's p."}, "notes": ["Our DFT code projects the states on free atoms' orbitals, made orthogonal by Löwdin's method, and our own script averages over energy, so counts and shares are approximate.", "A shell's centre is the mean energy of the middle 80% of its filled states, over all its element's atoms, and its marks are the means around their 10% and 90% points. Its count includes its share of the bonds, so a formally empty shell has one too.", "Energies are from the valence-band top, and states are counted down to −12 eV, or −17 for Am 6d and Br 4p. A shell may have gaps between its marks, so its centre is a mean and needn't be a level. Weight in a distant band can pull a mark far out, and the centre too.", "In reality the 5f states of Am are much changed by spin–orbit coupling and by correlation, which are left out, so their figures are only a rough guide.", "The shares of the highest filled and the lowest empty state are means over any states that are degenerate with them. Those within 0.3 eV can differ, since a flatter band nearby can outweigh that state.", "The rest of the states lies in shells that aren't named, such as most elements' outer s, or in no orbital, as between the atoms. Most metals' empty p shells aren't projected on, so their neighbours' counts and shares take in part of that weight.", "The d shell of Am is wide enough to take in part of the neighbours' states, so its weight in the filled states can be too high.", "These states are calculated without spin–orbit coupling, which would split Br 4p.", "The remaining notes are on the crystal's structure and ground state.", "Nearly all the compounds of Am from which the hull is built are copies of like elements' compounds, so a missing competing phase is likelier than usual.", "A partly filled 5f shell has several states in r²SCAN, and a calculation can end in one that is up to 0.1 eV per atom above the lowest, with another gap and another ranking of the magnetic orders. In our tests against measurement, r²SCAN bound trivalent americium too weakly, by about 0.8 eV for each Am atom, and tetravalent by 0.4. So it can make americium divalent where it really isn't.", "The ground state's moments on americium are the spins alone, without the orbital moments that spin–orbit coupling brings. In trivalent americium, the usual kind, the orbital moment cancels the spin, so americium may really have no moment.", "r²SCAN puts the filled 5f levels of americium too high and the empty ones too low, so the real gap may be much wider than r²SCAN's, as it was by 1.5 to 2 eV in our tests of three dioxides.", "With spin–orbit coupling a gap in r²SCAN+rVV10 is usually too narrow, so it needn't be nearer the real one than the gap without.", "r²SCAN+rVV10 can choose the wrong magnetic order, or give one to a crystal that really has none."], "caution": "The crystal's structure or ground state is in some doubt; see the notes after the results.", "structure": {"cell": {"a": 6.919, "b": 12.053, "c": 6.721, "beta": 110.51}, "sites": [["Li", "2a", 0, 0, 0], ["Li", "2a", 0, 0.3394, 0], ["Li", "2b", 0, 0.5037, 0.5], ["Am", "2a", 0, 0.6696, 0], ["Br", "4c", 0.2451, 0.4953, 0.2537], ["Br", "4c", 0.2386, 0.1607, 0.2475], ["Br", "4c", 0.2411, 0.3436, 0.7602]], "relaxed_in": "r²SCAN+rVV10", "starting_structure": "a guess, made by putting other elements into another crystal's structure, with its cell estimated from like compounds, by learned potentials and a fit to DFT's volumes"}, "values": {"filled_shells": {"Am 6d": {"electrons_per_atom": 1.9, "centre_eV": null, "lower_mark_eV": null, "upper_mark_eV": -1.9}, "Am 5f": {"electrons_per_atom": 6.3, "centre_eV": -0.78, "lower_mark_eV": -2.0, "upper_mark_eV": -0.2}, "Br 4p": {"electrons_per_atom": 5.5, "centre_eV": -2.21, "lower_mark_eV": -3.4, "upper_mark_eV": -1.2}}, "shares_within_0.3_eV_of_the_valence_band_top_percent": {"Am 5f": 75, "Br 4p": 24, "the rest": 1}, "shares_within_0.3_eV_of_the_conduction_band_bottom_percent": {"Am 5f": 82, "Br 4p": 17, "the rest": 1}, "shares_of_the_highest_filled_state_percent": {"Am 5f": 62, "Br 4p": 38, "the rest": 1}, "shares_of_the_lowest_empty_state_percent": {"Am 5f": 87, "Br 4p": 11, "the rest": 2}, "other_spins_edge_below_the_valence_band_top_eV": 0.98, "other_spins_edge_above_the_conduction_band_bottom_eV": 2.64, "top_and_bottom_have_opposite_spins": false}, "ground_state": {"method": "r²SCAN+rVV10", "program": "our DFT code", "energy_above_hull_meV_per_atom": 27, "magnetic_order": "ferromagnetic", "kind_of_order_is_decided_in_this_method": false}, "notes_on_the_results": {"notes": ["Part of Am 6d lies far down, among the s bands, which pull its lower mark down to −14.4 eV, and can pull its centre too, which comes out at −5.06 eV, so neither is given as a value.", "The remaining notes are on the crystal's structure and ground state.", "The magnetic order is undecided, since the lowest states are too close to rank with confidence.", "The gap depends on the order: in r²SCAN+rVV10 and on the same k-points, another state, with opposed spins and no net moment, has a gap that is 0.08 eV wider."]}, "run_times": {"this_property": ["Our DFT code, r²SCAN+rVV10 single point with density of states (10 atoms, 5×5×5 k-mesh, 900-point k-mesh for the density of states, spin-polarised): 1.9 min on 16 vCPUs (Intel Xeon)."]}}